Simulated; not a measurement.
{"material": "amorphous Si₈₇N₁₃ at 2.433 g/cm³", "family": "covalent amorphous films", "design": {"base": "Si", "second": "N", "second_percent": 13, "third": null, "third_percent": 0, "fourth": null, "fourth_percent": 0, "packing": 100}, "nominal_atomic_percent": {"N": 13.0, "Si": 87.0}, "method": "One cell of this glass, which learned potentials quenched from the melt and DFT then relaxed. One cell's values scatter about the glass's. Springs hindered gas molecules from forming while it was hot, and where there is Si they also hinder any O from bonding to C or H. The density is an input. So fast a quench leaves far more dangling bonds than a real film has, and the composition may really crystallise or unmix. VASP then calculated the cells in r²SCAN+rVV10 at one k-point, without spin. A cell counts as relaxed if no force is over 0.15 eV/Å. A learned potential proposes how the ions follow a strain or a field, and directions in which it slides are pinned. That can leave one cell's modulus a fifth too high. The moduli are Voigt's averages, an upper bound. Neighbours are counted within 0.4 Å of the sum of their covalent radii but not across four-membered rings, and their means are over the atoms other than hydrogen. The mean bond length averages each kind of bond's median, and leaves out bonds to hydrogen. The formation energy is from the elements' crystals and molecules, whose runs had their own cutoff and k-meshes, with no correction. The electrons' responses are plain r²SCAN's. The spectrum is of independent electrons on a finer mesh, with the empty bands raised by HSE06's shift. The index is at 633 nm, from ε∞ in a finite field, with that spectrum's dispersion. A defect's absorption can pull a cell's index below √ε∞.", "check_against_measurements": {"summary": "Against measurements on deposited films, at their measured densities, this method's mean error, and its root-mean-square error in a change, were: Young's modulus 15% high and 31% (9 cases, and 4 with no value); index 31% high and 76% (10 cases, and 7 with no value); dielectric constant κ 4% low and 23% (13 cases, and 1 with no value). Over amorphous materials of all sorts, they were 1% high and 2% for 50 bond lengths, and 1% high and 13% for 53 coordination numbers. The index did no better than predicting no change. No formation energy or thermal conductivity was compared.", "properties": {"Young's modulus": {"bar": "missed, with an error in a change of 31%, against a bar of 22% and 143% for predicting no change", "least_change_taken_as_resolved": "37%"}, "dielectric constant κ": {"bar": "missed, with an error in a change of 23%, against a bar of 15% and 40% for predicting no change", "least_change_taken_as_resolved": "27%"}, "mean bond length": {"bar": "missed, with an error in a change of 2.7% among films, against a bar of 2% and 22% for predicting no change", "least_change_taken_as_resolved": "4%"}, "mean coordination number": {"bar": "missed, with an error in a change of 13% (15% among films), against a bar of 10% and 69% for predicting no change", "least_change_taken_as_resolved": "17%"}}, "failed": {"refractive index": "an error in a change of 76%, against a bar of 3.5% and 18% for predicting no change"}}, "atoms_in_the_cell": {"N": 14, "Si": 90}, "density_g_per_cm3": 2.433, "youngs_modulus_gpa": 128.149, "mean_coordination": 3.827, "mean_bond_length_angstrom": 2.234, "formation_energy_ev_per_atom": 0.005, "pressure_gpa": -0.534, "bulk_modulus_gpa": 83.776, "shear_modulus_gpa": 51.463, "hse06_gap_between_levels_at_gamma_ev": 0.22, "failures": ["It gave no response to a field. Its gap in r²SCAN is under 0.25 eV, which is too narrow for a finite field."], "structure_from_the_learned_potential": {"cubic_cell_side_angstrom": 12.296, "positions_angstrom": {"N": [[3.246, 1.482, 2.36], [4.019, 1.904, 4.955], [10.307, 1.615, 4.342], [0.514, 1.439, 3.099], [10.571, 12.25, 2.11], [5.424, 12.284, 3.591], [8.002, 1.132, 2.531], [2.148, 3.67, 3.903], [2.667, 11.719, 4.494], [0.874, 11.076, 2.411], [3.622, 4.396, 6.256], [5.486, 0.431, 0.984], [12.118, 11.784, 4.996], [3.746, 2.216, 11.899]], "Si": [[11.439, 6.728, 12.199], [0.541, 7.58, 10.544], [4.604, 1.852, 7.961], [11.413, 10.633, 6.156], [0.038, 2.745, 8.511], [3.038, 10.163, 9.606], [9.225, 7.409, 11.878], [2.954, 3.759, 11.496], [5.121, 10.631, 6.453], [0.264, 7.684, 1.694], [1.314, 5.218, 3.868], [1.33, 4.018, 0.871], [10.345, 3.846, 9.132], [1.975, 6.086, 1.841], [3.835, 7.531, 4.292], [0.994, 2.202, 6.465], [3.704, 3.968, 7.973], [7.538, 1.252, 10.614], [9.404, 0.996, 7.423], [8.531, 6.307, 5.665], [5.574, 8.643, 5.35], [4.855, 7.218, 7.512], [9.734, 4.488, 2.288], [2.856, 3.131, 5.36], [6.189, 7.654, 10.996], [11.277, 5.309, 3.933], [9.929, 3.269, 11.355], [1.843, 3.985, 9.371], [3.781, 0.673, 11.016], [4.18, 6.209, 11.093], [8.092, 6.469, 10.033], [6.143, 3.63, 1.362], [1.905, 12.229, 9.948], [9.492, 2.491, 5.647], [9.443, 0.49, 3.314], [3.488, 9.288, 0.801], [11.999, 1.206, 4.656], [11.303, 4.448, 0.502], [2.969, 11.304, 6.203], [7.059, 4.413, 9.659], [1.824, 2.509, 2.638], [6.15, 5.825, 2.258], [12.225, 10.817, 8.346], [9.151, 11.023, 6.797], [0.37, 0.398, 11.86], [5.042, 5.446, 9.061], [6.708, 9.811, 11.917], [3.803, 0.62, 3.792], [7.299, 3.164, 4.983], [7.634, 10.26, 1.75], [10.953, 5.772, 7.949], [11.44, 9.417, 10.047], [4.593, 5.755, 5.668], [6.16, 8.701, 8.883], [8.39, 6.435, 1.712], [1.919, 9.728, 7.616], [11.231, 7.66, 3.586], [10.297, 4.737, 5.932], [0.899, 6.113, 8.795], [5.59, 0.589, 9.592], [2.814, 8.234, 11.046], [1.129, 10.976, 4.103], [5.15, 10.752, 8.783], [4.097, 7.189, 2.002], [1.794, 7.118, 5.286], [4.838, 11.323, 0.077], [9.868, 11.019, 1.061], [6.628, 5.363, 4.664], [2.48, 0.755, 7.689], [9.064, 9.569, 10.556], [0.288, 8.902, 4.997], [9.007, 7.151, 7.898], [8.323, 11.167, 4.681], [6.277, 12.113, 5.137], [1.209, 9.78, 1.294], [8.375, 9.324, 8.314], [2.396, 7.415, 7.49], [8.357, 2.567, 8.809], [7.479, 3.316, 11.696], [10.648, 1.035, 10.986], [0.015, 0.216, 1.939], [4.477, 1.866, 1.149], [5.545, 1.869, 5.85], [8.945, 7.595, 3.703], [6.596, 0.044, 2.27], [11.313, 0.698, 8.789], [7.848, 2.863, 2.73], [7.366, 9.229, 3.851], [11.901, 10.485, 12.047], [8.906, 11.804, 11.37]]}}, "structure_relaxed_by_dft": {"cubic_cell_side_angstrom": 12.296, "positions_angstrom": {"N": [[3.257, 1.502, 2.347], [4.03, 1.909, 4.944], [10.318, 1.622, 4.344], [0.529, 1.44, 3.095], [10.593, 12.222, 2.131], [5.424, 12.291, 3.569], [8.016, 1.134, 2.537], [2.162, 3.685, 3.898], [2.666, 11.717, 4.504], [0.881, 11.07, 2.421], [3.623, 4.401, 6.267], [5.495, 0.445, 0.972], [12.113, 11.787, 5.003], [3.771, 2.246, 11.897]], "Si": [[11.408, 6.734, 12.21], [0.531, 7.578, 10.572], [4.626, 1.833, 7.948], [11.38, 10.635, 6.164], [0.025, 2.709, 8.498], [3.016, 10.17, 9.605], [9.19, 7.392, 11.86], [2.92, 3.753, 11.476], [5.167, 10.649, 6.485], [0.236, 7.678, 1.702], [1.311, 5.231, 3.865], [1.337, 4.045, 0.873], [10.346, 3.839, 9.107], [1.972, 6.105, 1.835], [3.815, 7.52, 4.285], [1.016, 2.197, 6.456], [3.704, 3.939, 7.98], [7.557, 1.25, 10.667], [9.407, 0.979, 7.43], [8.524, 6.296, 5.67], [5.549, 8.714, 5.267], [4.797, 7.182, 7.58], [9.729, 4.498, 2.298], [2.868, 3.137, 5.353], [6.148, 7.617, 10.998], [11.278, 5.304, 3.948], [9.973, 3.304, 11.334], [1.826, 3.944, 9.342], [3.841, 0.708, 11.007], [4.155, 6.193, 11.116], [8.071, 6.442, 10.022], [6.157, 3.644, 1.362], [1.952, 12.264, 9.991], [9.497, 2.496, 5.653], [9.457, 0.481, 3.322], [3.466, 9.316, 0.824], [12.013, 1.214, 4.654], [11.317, 4.456, 0.519], [2.994, 11.287, 6.204], [7.045, 4.382, 9.654], [1.832, 2.526, 2.621], [6.144, 5.831, 2.262], [12.205, 10.758, 8.333], [9.115, 11.019, 6.782], [0.37, 0.369, 11.862], [5.019, 5.409, 9.106], [6.653, 9.785, 11.875], [3.802, 0.62, 3.778], [7.313, 3.19, 4.995], [7.632, 10.279, 1.681], [10.958, 5.783, 7.954], [11.406, 9.385, 10.046], [4.593, 5.779, 5.702], [6.152, 8.691, 8.874], [8.384, 6.427, 1.686], [1.917, 9.728, 7.609], [11.221, 7.663, 3.599], [10.296, 4.733, 5.943], [0.892, 6.105, 8.825], [5.643, 0.602, 9.584], [2.806, 8.247, 11.07], [1.12, 10.959, 4.118], [5.165, 10.757, 8.821], [4.098, 7.213, 1.993], [1.779, 7.126, 5.297], [4.82, 11.315, 0.085], [9.891, 11.014, 1.05], [6.605, 5.389, 4.657], [2.49, 0.742, 7.697], [9.014, 9.578, 10.542], [0.275, 8.907, 4.999], [9.014, 7.157, 7.882], [8.314, 11.183, 4.672], [6.276, 12.125, 5.119], [1.202, 9.76, 1.311], [8.37, 9.322, 8.287], [2.37, 7.411, 7.512], [8.366, 2.534, 8.825], [7.497, 3.326, 11.71], [10.672, 1.061, 10.982], [0.038, 0.214, 1.933], [4.505, 1.892, 1.159], [5.559, 1.883, 5.841], [8.938, 7.586, 3.693], [6.604, 0.056, 2.257], [11.334, 0.652, 8.798], [7.87, 2.876, 2.734], [7.376, 9.252, 3.807], [11.92, 10.45, 12.037], [8.957, 11.821, 11.367]]}}, "run_times": ["melt and quenches on learned NEPs in LAMMPS, and an anneal on PET-MAD-S 1.6, 6 runs (97 to 104 atoms): 3,717 to 4,444 s each on 4 vCPUs (AMD EPYC).", "r²SCAN+rVV10 relaxation in VASP, 6 runs (97 to 104 atoms): 528 to 1,366 s each on 16 vCPUs (AMD EPYC).", "r²SCAN response to a field in VASP, 2 runs (97 to 104 atoms): 1,667 to 1,901 s each on 16 vCPUs (AMD EPYC).", "r²SCAN+rVV10 force constants in VASP, 2 runs (97 to 104 atoms): 730 to 863 s each on 16 vCPUs (AMD EPYC, Intel Xeon).", "r²SCAN+rVV10 elastic constants in VASP, 6 runs (97 to 104 atoms): 841 to 2,030 s each on 16 vCPUs (AMD EPYC, Intel Xeon).", "HSE06 levels in VASP, 4 runs (97 to 104 atoms): 113 to 334 s each on 16 vCPUs (AMD EPYC).", "r²SCAN optical spectrum in VASP, 4 runs (97 to 104 atoms): 424 to 706 s each on 16 vCPUs (AMD EPYC, Intel Xeon).", "r²SCAN response to a field in VASP, with no result, 2 runs: 99 to 105 s each on 16 vCPUs (AMD EPYC)."]}